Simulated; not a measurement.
{"formula": "PdAg2Au2", "space_group": "P-1", "property": "Bader charges", "method": {"name": "r²SCAN, with Bader's analysis of the density", "program": "our DFT code", "known_error": "In our tests on over 100 crystals, our DFT code's and VASP's mean charges of an element differed by 0.01 e in the median, and by about 0.3 e at most, in perchlorates, where our DFT code's match a calculation with all the electrons."}, "notes": ["A Bader charge is not an oxidation state: in a salt it's usually smaller, and in an alloy it also counts how the atoms share the space.", "Our own script averages the atoms' charges, and gives any maximum of the density on a bond between two like atoms of a non-metal or metalloid to those atoms.", "Electrons between the atoms, as in an electride, count as an atom's unless the density has a maximum there.", "The values leave out spin–orbit coupling."], "values": {"mean_charges_e": {"Pd": -0.06, "Ag": 0.2, "Au": -0.18}, "mean_basin_volumes_Å3": {"Pd": 16.3, "Ag": 15.6, "Au": 18.4}}, "structure": {"cell": {"a": 4.974, "b": 5.535, "c": 6.874, "alpha": 105.91, "beta": 111.17, "gamma": 89.72}, "sites": [["Pd", "2i", 0.1826, 0.4452, 0.1962], ["Ag", "2i", 0.2153, 0.3492, 0.6], ["Ag", "2i", 0.4132, 0.7476, 0.9994], ["Au", "2i", 0.0161, 0.9439, 0.1979], ["Au", "2i", 0.3851, 0.8393, 0.5962]], "relaxed_in": "r²SCAN", "starting_structure": "a calculated one from the Alexandria database"}, "ground_state": {"method": "r²SCAN", "program": "our DFT code", "energy_above_hull_meV_per_atom": 17, "magnetic_order": "none"}, "run_times": {"this_property": ["Our DFT code, r²SCAN single point with Bader charges (10 atoms, 560 k-points): 30 s on 16 vCPUs (AMD EPYC)."]}}